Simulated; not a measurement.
{"formula": "ZrNbFe4", "space_group": "F-43m", "property": "plasma frequency and Fermi velocity", "method": {"name": "r²SCAN", "program": "The DFT code and BoltzTraP2 26.3.1", "known_error": "In our tests on 28 metals, its plasma frequencies missed the measured ones by 13% in the median and were mostly too high, most of all in the magnets Fe and FeSn, at 1.7 and 2.6 times the measured."}, "notes": ["BoltzTraP2 interpolated the bands from 84 irreducible k-points. The sums over the Fermi surface are at 300 K, without spin–orbit coupling. The plasma frequency is Drude's, unscreened. All electrons are taken to have one mean free path λ, which isn't calculated. Correlations that make electrons heavier are left out.", "These are the figures of the magnetic order that is given, and can change much with that order.", "The remaining notes are on the crystal's structure and ground state.", "r²SCAN puts the magnetic metals Cr, Fe and Co too low in energy beside many of their compounds, so one that has been made can seem unstable, most of all where that element is among its competing phases.", "r²SCAN can give a metal moments that are too large, or that the real one lacks, and can choose the wrong order."], "caution": "The crystal's structure or ground state is in some doubt; see the notes after the results.", "structure": {"cell": {"a": 6.999}, "sites": [["Zr", "4a", 0, 0, 0], ["Nb", "4c", 0.25, 0.25, 0.25], ["Fe", "16e", 0.6248, 0.6248, 0.6248]], "relaxed_in": "r²SCAN", "starting_structure": "a calculated one from the Materials Project"}, "values": {"plasma_frequency_eV": 3.6, "rms_fermi_velocity_1e5_m_per_s": 2.86, "resistivity_times_mean_free_path_1e-16_ohm_m2": 11.5, "spin_polarisation_of_current_percent": -1}, "ground_state": {"method": "r²SCAN", "program": "dft", "energy_above_hull_meV_per_atom": 28, "magnetic_order": "ferrimagnetic"}, "notes_on_the_results": {"notes": ["The mean plasma frequency is 2.54 eV for the majority spin and 2.56 eV for the minority spin, which add in squares. In these sums the two spins have 0.55 and 0.32 states per eV and atom, with root-mean-square velocities of 2.53 and 3.36 × 10⁵ m/s. With one relaxation time, the current's spin polarisation is 1%, in favour of the minority spin.", "The remaining notes are on the crystal's structure and ground state.", "Another structure of this formula, one from the Materials Project in space group P-3m1, lies 16 meV per atom below the crystal."]}, "run_times": {"this_property": ["r²SCAN single point with band energies, 2 runs (6 atoms, 1,024 k-points, spin-polarised): 22 s (bands at 45 k-points) and 27 s (bands at 84 k-points) on 4 vCPUs (AMD EPYC).", "r²SCAN single point with band energies (6 atoms, 1,024 k-points, bands at 320 k-points, spin-polarised): 18 s on 16 vCPUs (AMD EPYC).", "BoltzTraP2, band interpolation and Boltzmann transport, 2 runs (6 atoms, 9 bands): 7 s (45 irreducible k-points) and 7 s (84 irreducible k-points) on 4 vCPUs (AMD EPYC).", "Together these used 9.0 vCPU-minutes."]}}